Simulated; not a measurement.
{"material": "YZn₁₂ on α-Ga₂O₃(0001)", "family": "contacts to zinc oxide and gallium oxide", "design": {"semiconductor": "alpha-Ga2O3", "face": "(0001)", "contact": "YZn12"}, "name": "YZn₁₂ on α-Ga₂O₃(0001)", "semiconductor": "alpha-Ga2O3", "semiconductor_face": "(0001)", "contact": "YZn12", "contact_structure": "relaxed from COD 1527707", "contact_space_group": "I4/mmm", "spin": "none, so any magnetic order is left out", "terminating_element": null, "segregated_element": null, "method": "Periodic cells of alternating semiconductor and contact, each with two interfaces and its own orientation of the contact, which takes the strain. The learned potential PET-MAD chose each cell's endings and arrangement. Our DFT code then relaxed all but the semiconductor's middle in r²SCAN (PAW, 480 eV). A barrier joins r²SCAN's Fermi level to the bulk's HSE06 band edges through the electrostatic potential in that middle, with spin–orbit coupling in the valence edge. It and the interface energy are means of the cell's two interfaces. The interface energy is against the bulk semiconductor and the strained contact, whose strain energy is the learned potential's, at the chemical potentials given, which are in the middle of any range that is left free, and against the pure element for any added atoms. That with no reservoir has each cell at the potentials that favour it least, of those that the two crystals allow. A relaxation has settled once its forces are under 0.12 eV/Å and the next step promises under 0.03 eV, or once they are under 0.35 eV/Å and two steps have gained under 0.03 eV.", "check_against_measurements": {"summary": "This method failed its comparison with measurements on such contacts. Against published electron barriers of 28 contacts on ZnO and β-Ga₂O₃, it was 0.57 eV off (root mean square), and 0.28 eV too low on average. The difference between two contacts was 0.75 eV off, which is worse than the 0.25 eV of predicting none, as it makes barriers vary with the metal far more than measured ones do. Compounds and interface energies are unchecked. That comparison came before the search was made to favour stoichiometric faces, and a rerun of most of its cases was still worse than predicting none. The calculated gaps of ZnO and β-Ga₂O₃ are only 2.50 and 4.19 eV, against a measured 3.35 (as quoted in Allen's thesis, University of Canterbury, 2008) and 4.88 (as quoted by Mock et al., Physical Review B 96, 245205, 2017), so hole barriers are probably too low. So these values are this method's, and aren't known to be a real contact's.", "properties": {}}, "notes": ["every interface is clean and at 0 K; the search lets the outer 3 to 4 Å of each crystal mix, which for a reactive metal can take up most or all of the contact, as that may be only 11 Å thick", "the search is short and can miss the lowest arrangement, and the barriers have no image lowering or band bending", "the k-mesh is shifted to leave out the zone's centre, so states at a band's very edge aren't sampled; a negative barrier means that the Fermi level lies in the band, and its size is rough", "VASP supplied the band edges' small steps from the k-mesh to the true extrema, and the spin–orbit shift", "in choosing the cells, any more or less O than a stoichiometric face has was priced at whichever end of the semiconductor's range of chemical potentials favours it least"], "caution": "Some of these results are doubtful; see the notes after them.", "electron_barrier_eV": 0.56, "hole_barrier_eV": 4.06, "hse06_band_gap_eV": 4.62, "interface_energy_J_per_m2": -0.22, "interface_energy_with_no_reservoir_J_per_m2": 0.75, "values_are": "means over the cells", "cells_without_a_result": 0, "barrier_standard_error_eV": 0.57, "barrier_standard_error_is": "from the difference between a cell's two interfaces", "chemical_potentials_against_the_elements_eV": {"Ga": -2.59, "O": -1.72, "Y": -1.42, "Zn": -0.12}, "cells": [{"contact_face": "(100)", "contact_strains_percent": [-1.3, -3.0], "area_angstrom2": 43.0, "formula": "Ga39O60Y5Zn38", "electron_barrier_eV": 0.56, "hole_barrier_eV": 4.06, "interface_energy_J_per_m2": -0.22, "rough_electron_barriers_at_the_semiconductors_upper_and_lower_faces_from_the_field_in_its_middle_eV": [1.13, -0.01], "k_mesh": [6, 4, 1], "largest_force_eV_per_angstrom": 0.035, "relaxation_settled": true, "thickest_mixed_layer_angstrom": 0.0, "contact_atoms": 43, "contact_atoms_over_3.6_angstrom_from_the_semiconductors": 33, "structure_from_the_learned_potential": {"lattice_angstrom": [[-2.492, 4.317, 0.0], [-7.476, -4.317, 0.0], [-0.046, 2.838, 38.387]], "species": ["Zn", "Zn", "Zn", "Zn", "Zn", "Zn", "Zn", "Zn", "Zn", "Zn", "Zn", "Zn", "Y", "Y", "Ga", "Ga", "O", "O", "O", "O", "O", "O", "Ga", "Ga", "Ga", "Ga", "O", "O", "O", "O", "O", "O", "Ga", "Ga", "Ga", "Ga", "O", "O", "O", "O", "O", "O", "Ga", "Ga", "Ga", "Ga", "O", "O", "O", "O", "O", "O", "Ga", "Ga", "Ga", "Ga", "O", "O", "O", "O", "O", "O", "Ga", "Ga", "Ga", "Ga", "O", "O", "O", "O", "O", "O", "Ga", "Ga", "Ga", "Ga", "O", "O", "O", "O", "O", "O", "Ga", "Ga", "Ga", "Ga", "O", "O", "O", "O", "O", "O", "Ga", "Ga", "Ga", "Ga", "O", "O", "O", "O", "O", "O", "Ga", "Ga", "Ga", "Ga", "O", "O", "O", "O", "O", "O", "Ga", "Y", "Zn", "Zn", "Zn", "Zn", "Zn", "Zn", "Zn", "Zn", "Zn", "Zn", "Zn", "Zn", "Zn", "Zn", "Y", "Zn", "Zn", "Zn", "Zn", "Zn", "Zn", "Zn", "Zn", "Zn", "Zn", "Zn", "Zn", "Y"], "cartesian_positions_angstrom": [[-4.858, -2.803, -15.501], [-1.12, -0.646, -14.962], [-8.606, -0.648, -14.502], [-7.35, -2.818, -14.495], [-4.846, 1.518, -14.425], [-3.603, -0.645, -14.421], [-6.125, -0.655, -14.229], [-2.346, 1.519, -13.678], [-2.607, 4.242, -12.374], [-7.616, -1.53, -12.242], [-4.8, 0.111, -12.232], [-2.412, -1.387, -12.188], [-4.954, -2.859, -10.87], [-2.499, 1.443, -10.672], [-7.462, -1.43, -9.75], [-2.504, -1.437, -9.692], [-5.696, -1.533, -9.094], [-8.273, 0.146, -9.087], [-5.962, 1.394, -9.049], [-0.943, 1.423, -9.016], [-3.243, 2.787, -8.992], [-3.274, 0.13, -8.973], [-7.462, -4.306, -8.115], [-4.994, -0.007, -8.116], [-7.472, 1.438, -7.614], [-2.494, 1.44, -7.532], [-6.51, -0.012, -6.799], [-6.706, -2.991, -6.791], [-4.225, -1.321, -6.784], [-9.196, -1.308, -6.775], [-4.24, 1.319, -6.764], [-1.511, -0.0, -6.756], [-7.468, -1.441, -5.898], [-2.499, -1.437, -5.892], [-4.986, 0.003, -5.293], [0.002, -0.003, -5.288], [-3.245, -0.125, -4.521], [-8.236, -2.747, -4.521], [-3.469, 2.869, -4.517], [-8.226, -0.124, -4.521], [-5.75, 1.569, -4.52], [-5.961, -1.442, -4.523], [-2.492, 1.439, -3.657], [-4.984, -2.878, -3.657], [-7.476, -1.439, -3.064], [-2.492, -1.439, -3.064], [-6.72, 0.128, -2.24], [-1.736, 2.75, -2.24], [-6.498, -2.878, -2.24], [-1.736, 0.128, -2.24], [-4.228, -1.567, -2.24], [-4.005, 1.439, -2.24], [-4.984, 0.0, -1.417], [0.0, 0.0, -1.417], [-2.492, 1.439, -0.823], [-7.476, 1.439, -0.823], [-0.757, 1.311, 0.0], [-5.741, -1.311, 0.0], [-8.455, 0.0, 0.0], [-5.741, 1.311, 0.0], [-3.249, 3.006, 0.0], [-3.471, 0.0, 0.0], [-7.476, -1.439, 0.823], [-2.492, -1.439, 0.823], [-4.984, 0.0, 1.417], [0.0, 0.0, 1.417], [-4.228, 1.567, 2.24], [-6.72, -0.128, 2.24], [-4.005, -1.439, 2.24], [-6.72, -2.75, 2.24], [-1.736, -0.128, 2.24], [-8.99, -1.439, 2.24], [-2.492, 1.439, 3.064], [-4.984, -2.878, 3.064], [-7.476, -1.439, 3.657], [-2.492, -1.439, 3.657], [-5.745, -1.57, 4.497], [-3.244, 0.128, 4.495], [-5.963, 1.443, 4.495], [-3.25, 2.748, 4.497], [-8.231, 0.127, 4.499], [-0.976, 1.441, 4.498], [-4.985, 0.001, 5.29], [0.0, -0.002, 5.3], [-2.488, 1.439, 5.897], [-4.988, -2.877, 5.898], [-4.231, -1.306, 6.735], [-4.221, 1.311, 6.739], [-6.499, 0.004, 6.738], [-1.51, 0.0, 6.744], [-9.21, -1.317, 6.75], [-6.719, -3.008, 6.753], [-4.987, 2.876, 7.524], [-7.472, -1.434, 7.543], [-4.982, 0.003, 8.124], [-2.493, 4.314, 8.14], [-5.751, 1.563, 8.973], [-5.954, -1.438, 8.987], [-3.239, -0.112, 8.987], [-8.252, -0.137, 9.009], [-3.453, 2.883, 9.007], [-8.234, -2.772, 9.024], [-4.996, -2.886, 9.824], [-2.485, 1.446, 9.853], [-2.48, -1.423, 10.322], [-7.489, -1.466, 10.367], [-4.046, 1.457, 11.185], [-6.781, 0.102, 11.222], [-4.158, -1.579, 11.221], [-6.454, -2.772, 11.303], [-1.673, 2.651, 11.322], [-1.812, 0.034, 11.355], [-5.025, -0.026, 11.82], [-9.911, 0.008, 12.392], [-2.722, 1.233, 12.686], [-4.79, -2.753, 12.706], [-4.908, 0.043, 14.216], [-8.642, -2.126, 14.74], [-7.406, 0.032, 14.806], [-6.158, -2.096, 14.835], [-3.685, 2.198, 14.906], [-2.449, 0.022, 14.968], [-6.16, 2.187, 15.343], [-9.889, 0.038, 15.783], [-2.271, 1.563, 17.175], [-7.55, -1.496, 17.186], [-4.481, 3.15, 17.211], [-7.824, 1.226, 17.129], [-4.906, 0.032, 17.217], [-9.885, 0.03, 18.446], [-6.148, 2.193, 19.092], [-7.392, 0.04, 19.388], [-6.142, -2.132, 19.391], [-3.653, 2.193, 19.434], [-2.406, 0.037, 19.432], [-8.641, -2.124, 19.689], [-4.901, 0.03, 20.292], [-7.247, 1.556, 21.674], [-5.06, 2.817, 21.674], [-6.986, -1.168, 21.608], [-2.824, 1.234, 21.682], [-9.89, 0.033, 21.563]]}, "structure_relaxed_in_r2scan": {"lattice_angstrom": [[-2.492, 4.317, 0.0], [-7.476, -4.317, 0.0], [-0.064, 2.83, 38.317]], "species": ["Zn", "Zn", "Zn", "Zn", "Zn", "Zn", "Zn", "Zn", "Zn", "Zn", "Zn", "Zn", "Y", "Y", "Ga", "Ga", "O", "O", "O", "O", "O", "O", "Ga", "Ga", "Ga", "Ga", "O", "O", "O", "O", "O", "O", "Ga", "Ga", "Ga", "Ga", "O", "O", "O", "O", "O", "O", "Ga", "Ga", "Ga", "Ga", "O", "O", "O", "O", "O", "O", "Ga", "Ga", "Ga", "Ga", "O", "O", "O", "O", "O", "O", "Ga", "Ga", "Ga", "Ga", "O", "O", "O", "O", "O", "O", "Ga", "Ga", "Ga", "Ga", "O", "O", "O", "O", "O", "O", "Ga", "Ga", "Ga", "Ga", "O", "O", "O", "O", "O", "O", "Ga", "Ga", "Ga", "Ga", "O", "O", "O", "O", "O", "O", "Ga", "Ga", "Ga", "Ga", "O", "O", "O", "O", "O", "O", "Ga", "Y", "Zn", "Zn", "Zn", "Zn", "Zn", "Zn", "Zn", "Zn", "Zn", "Zn", "Zn", "Zn", "Zn", "Zn", "Y", "Zn", "Zn", "Zn", "Zn", "Zn", "Zn", "Zn", "Zn", "Zn", "Zn", "Zn", "Zn", "Y"], "cartesian_positions_angstrom": [[-4.87, -2.815, -15.381], [-1.121, -0.652, -14.839], [-8.611, -0.656, -14.431], [-7.367, -2.815, -14.439], [-4.866, 1.504, -14.356], [-3.623, -0.648, -14.364], [-6.14, -0.67, -14.125], [-2.36, 1.508, -13.601], [-2.593, 4.264, -12.303], [-7.662, -1.553, -12.178], [-4.764, 0.128, -12.147], [-2.382, -1.364, -12.159], [-4.966, -2.873, -10.894], [-2.498, 1.45, -10.639], [-7.467, -1.439, -9.722], [-2.502, -1.434, -9.695], [-5.705, -1.542, -9.033], [-8.266, 0.145, -9.019], [-5.964, 1.403, -9.002], [-0.956, 1.429, -8.928], [-3.248, 2.775, -8.909], [-3.263, 0.124, -8.909], [-7.461, -4.308, -8.09], [-4.995, -0.006, -8.11], [-7.474, 1.439, -7.63], [-2.492, 1.44, -7.53], [-6.508, -0.001, -6.754], [-6.699, -2.999, -6.737], [-4.234, -1.324, -6.737], [-9.203, -1.308, -6.713], [-4.236, 1.314, -6.714], [-1.512, 0.009, -6.695], [-7.463, -1.44, -5.897], [-2.503, -1.436, -5.892], [-4.986, 0.003, -5.301], [0.002, -0.003, -5.284], [-3.253, -0.129, -4.486], [-8.229, -2.748, -4.484], [-3.471, 2.874, -4.48], [-8.229, -0.126, -4.486], [-5.746, 1.567, -4.488], [-5.962, -1.435, -4.49], [-2.492, 1.439, -3.657], [-4.984, -2.878, -3.657], [-7.476, -1.439, -3.064], [-2.492, -1.439, -3.064], [-6.72, 0.128, -2.24], [-1.736, 2.75, -2.24], [-6.498, -2.878, -2.24], [-1.736, 0.128, -2.24], [-4.228, -1.567, -2.24], [-4.005, 1.439, -2.24], [-4.984, 0.0, -1.417], [0.0, 0.0, -1.417], [-2.492, 1.439, -0.823], [-7.476, 1.439, -0.823], [-0.757, 1.311, 0.0], [-5.741, -1.311, 0.0], [-8.455, 0.0, 0.0], [-5.741, 1.311, 0.0], [-3.249, 3.006, 0.0], [-3.471, 0.0, 0.0], [-7.476, -1.439, 0.823], [-2.492, -1.439, 0.823], [-4.984, 0.0, 1.417], [0.0, 0.0, 1.417], [-4.228, 1.567, 2.24], [-6.72, -0.128, 2.24], [-4.005, -1.439, 2.24], [-6.72, -2.75, 2.24], [-1.736, -0.128, 2.24], [-8.99, -1.439, 2.24], [-2.492, 1.439, 3.064], [-4.984, -2.878, 3.064], [-7.476, -1.439, 3.657], [-2.492, -1.439, 3.657], [-5.74, -1.566, 4.47], [-3.249, 0.129, 4.47], [-5.962, 1.439, 4.471], [-3.246, 2.751, 4.471], [-8.234, 0.129, 4.472], [-0.977, 1.438, 4.472], [-4.984, 0.002, 5.3], [0.002, -0.0, 5.304], [-2.487, 1.44, 5.898], [-4.986, -2.874, 5.899], [-4.223, -1.303, 6.706], [-4.223, 1.314, 6.708], [-6.498, 0.002, 6.705], [-1.509, -0.003, 6.71], [-9.205, -1.312, 6.713], [-6.723, -3.002, 6.714], [-4.982, 2.877, 7.53], [-7.471, -1.432, 7.543], [-4.977, 0.005, 8.132], [-2.491, 4.317, 8.139], [-5.753, 1.567, 8.933], [-5.952, -1.44, 8.948], [-3.234, -0.108, 8.956], [-8.239, -0.126, 8.957], [-3.452, 2.882, 8.965], [-8.238, -2.763, 8.975], [-4.995, -2.882, 9.829], [-2.478, 1.451, 9.866], [-2.479, -1.42, 10.312], [-7.484, -1.46, 10.355], [-4.042, 1.461, 11.146], [-6.76, 0.107, 11.173], [-4.168, -1.579, 11.174], [-6.464, -2.79, 11.249], [-1.679, 2.687, 11.253], [-1.81, 0.059, 11.309], [-5.019, -0.025, 11.848], [-9.911, 0.011, 12.394], [-2.754, 1.204, 12.719], [-4.761, -2.747, 12.723], [-4.915, 0.024, 14.217], [-8.672, -2.152, 14.712], [-7.436, 0.004, 14.812], [-6.189, -2.128, 14.842], [-3.687, 2.197, 14.924], [-2.446, 0.005, 14.982], [-6.164, 2.168, 15.27], [-9.899, 0.023, 15.829], [-2.279, 1.555, 17.148], [-7.558, -1.5, 17.146], [-4.485, 3.142, 17.206], [-7.814, 1.224, 17.117], [-4.92, 0.016, 17.212], [-9.904, 0.022, 18.458], [-6.164, 2.178, 19.126], [-7.42, 0.026, 19.378], [-6.166, -2.151, 19.382], [-3.673, 2.176, 19.423], [-2.427, 0.02, 19.425], [-8.656, -2.137, 19.695], [-4.92, 0.016, 20.337], [-7.268, 1.544, 21.668], [-5.074, 2.814, 21.693], [-7.002, -1.18, 21.617], [-2.826, 1.231, 21.691], [-9.903, 0.022, 21.58]]}}], "notes_on_the_results": {"notes": ["at electron barriers under 0.27 eV the Fermi level is inside r²SCAN's own conduction band, whose electrons may hold the barrier up", "a negative interface energy may mean that the two crystals gain by reacting, or may come from where a free chemical potential was put in its range. The barrier is that of the arrangements found, and another search could give a different one", "the search could add or remove atoms at the chemical potentials given, as if from a reservoir, and the interface energy includes what that gained; had the two crystals been their only source, with pure elements left over, the same cells would give 0.75 J/m², or less if those elements reacted in turn"]}, "run_times": ["structure search with the learned potential PET-MAD (142 atoms): 828 s on 16 vCPUs (AMD EPYC).", "r²SCAN relaxation in our DFT code (142 atoms): 306 s on 16 vCPUs (Intel Xeon).", "r²SCAN single point in our DFT code (142 atoms): 996 s on 16 vCPUs (AMD EPYC)."]}